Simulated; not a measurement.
{"formula": "CsSiTe3", "space_group": "Cc", "property": "Bader charges", "method": {"name": "r²SCAN+rVV10, with Bader's analysis of the density", "program": "our DFT code", "known_error": "In our tests on over 100 crystals, our DFT code's and VASP's mean charges of an element differed by 0.01 e in the median, and by about 0.3 e at most, in perchlorates, where our DFT code's match a calculation with all the electrons."}, "notes": ["Sites are numbered by element in the order of the structure's list, and are given only where an element's atoms differ by 0.05 e or more.", "A Bader charge is not an oxidation state: in a salt it's usually smaller, and in an alloy it also counts how the atoms share the space.", "Our own script averages the atoms' charges, and gives any maximum of the density on a bond between two like atoms of a non-metal or metalloid to those atoms.", "The values leave out spin–orbit coupling.", "The remaining notes are on the crystal's structure and ground state.", "The gap in r²SCAN+rVV10 is typically 20 to 30% too narrow, by our tests.", "With spin–orbit coupling a gap in r²SCAN+rVV10 is usually too narrow, so it needn't be nearer the real one than the gap without."], "structure": {"cell": {"a": 8.299, "b": 14.002, "c": 13.377, "beta": 101.33}, "sites": [["Cs", "4a", 0, 0.0959, 0], ["Cs", "4a", 0.1007, 0.2513, 0.2678], ["Si", "4a", 0.0951, 0.4215, 0.7146], ["Si", "4a", 0.4532, 0.0553, 0.4697], ["Te", "4a", 0.1515, 0.266, 0.808], ["Te", "4a", 0.239, 0.3669, 0.0001], ["Te", "4a", 0.2545, 0.1512, 0.5376], ["Te", "4a", 0.3408, 0.477, 0.2209], ["Te", "4a", 0.3575, 0.005, 0.2823], ["Te", "4a", 0.4852, 0.118, 0.0296]], "relaxed_in": "r²SCAN+rVV10", "starting_structure": "a calculated one from the Materials Project"}, "values": {"mean_charges_e": {"Cs": 0.78, "Si": 0.88, "Te": -0.56}, "charges_of_unlike_sites_e": {"Si1": 0.93, "Si2": 0.84, "Te1": -0.48, "Te2": -0.25, "Te3": -0.78, "Te4": -0.69, "Te5": -0.54, "Te6": -0.59}, "mean_basin_volumes_Å3": {"Cs": 40.0, "Si": 15.8, "Te": 44.9}}, "ground_state": {"method": "r²SCAN+rVV10", "program": "our DFT code", "energy_above_hull_meV_per_atom": 0, "magnetic_order": "none"}, "run_times": {"this_property": ["Our DFT code, r²SCAN+rVV10 single point with Bader charges (20 atoms, 63 k-points): 40 s on 16 vCPUs (AMD EPYC)."]}}